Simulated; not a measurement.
{"formula": "La2Cu3", "space_group": "Cmcm", "property": "Bader charges", "method": {"name": "r²SCAN, with Bader's analysis of the density", "program": "our DFT code", "known_error": "In our tests on over 100 crystals, our DFT code's and VASP's mean charges of an element differed by 0.01 e in the median, and by about 0.3 e at most, in perchlorates, where our DFT code's match a calculation with all the electrons."}, "notes": ["Sites are numbered by element in the order of the structure's list, and are given only where an element's atoms differ by 0.05 e or more.", "A Bader charge is not an oxidation state: in a salt it's usually smaller, and in an alloy it also counts how the atoms share the space.", "Our own script averages the atoms' charges, and gives any maximum of the density on a bond between two like atoms of a non-metal or metalloid to those atoms.", "Electrons between the atoms, as in an electride, count as an atom's unless the density has a maximum there."], "caution": "The crystal's structure or ground state is in some doubt; see the notes after the results.", "values": {"mean_charges_e": {"La": 1.24, "Cu": -0.83}, "charges_of_unlike_sites_e": {"La1": 1.43, "La2": 1.06, "Cu1": -0.75, "Cu2": -0.72, "Cu3": -1.02}, "mean_basin_volumes_Å3": {"La": 25.0, "Cu": 20.7}}, "structure": {"cell": {"a": 3.873, "b": 26.856, "c": 4.317}, "sites": [["La", "4c", 0, 0.069, 0.25], ["La", "4c", 0, 0.7983, 0.25], ["Cu", "4c", 0, 0.3846, 0.25], ["Cu", "4c", 0, 0.4769, 0.25], ["Cu", "4c", 0, 0.6642, 0.25]], "relaxed_in": "r²SCAN", "starting_structure": "a calculated one from the Alexandria database"}, "ground_state": {"method": "r²SCAN", "program": "our DFT code", "energy_above_hull_meV_per_atom": 9, "magnetic_order": "ferromagnetic", "kind_of_order_is_decided_in_this_method": false}, "notes_on_the_results": {"notes": ["The remaining notes are on the crystal's structure and ground state.", "The magnetic order is undecided, since a rougher run with opposed spins, which are slight within the atomic spheres, ended near or below parallel spins and wasn't followed up. DFT often gives a metal weak moments that the real one lacks, so this one's may not be real."]}, "run_times": {"this_property": ["Our DFT code, r²SCAN single point with Bader charges (10 atoms, 560 k-points, spin-polarised): 83 s on 16 vCPUs (AMD EPYC)."]}}